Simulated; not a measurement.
{"formula": "ScIn3F6", "space_group": "Fmmm", "property": "elastic stiffness", "method": {"name": "r²SCAN, from the stresses under small strains with the atoms relaxed, at 0 K", "program": "dft", "known_error": "In our tests of r²SCAN on semiconductors and insulators without moments, the bulk modulus was typically 6% from the measured one (167 crystals), and the shear modulus 4%, mostly too high (57)."}, "notes": ["The remaining notes are on the crystal's structure and ground state.", "The gap of a halide in r²SCAN is typically 25 to 35% too narrow, by our tests."], "caution": "Some of these results are doubtful; see the notes after them.", "structure": {"cell": {"a": 7.647, "b": 9.018, "c": 11.025}, "sites": [["Sc", "4a", 0, 0, 0], ["In", "4b", 0, 0, 0.5], ["In", "8f", 0.25, 0.25, 0.25], ["F", "8h", 0, 0.2222, 0], ["F", "16n", 0.1889, 0, 0.1289]], "relaxed_in": "r²SCAN", "starting_structure": "a calculated one from the Alexandria database"}, "values": {"bulk_modulus_GPa": null, "shear_modulus_GPa": null, "young_modulus_GPa": null, "poisson_ratio": null, "elastically_stable": null, "elastic_constants_GPa": null, "density_g_per_cm3": 4.4}, "ground_state": {"method": "r²SCAN", "program": "dft", "energy_above_hull_meV_per_atom": 133, "magnetic_order": "none"}, "notes_on_the_results": {"notes": ["A strain of about 1% moves atoms by up to 0.46 Å, and that cell ends about 4 meV per atom below the relaxed crystal. So the crystal is unstable, or only a small barrier keeps it from a lower structure, and there are no reliable elastic constants. Atoms of the site F1, counting that element's sites in the structure's order, move furthest, one of them roughly along c, under the strain ε₁ = +1%, ε₄ = +1.5% (x along a and y in the plane of a and b).", "A linear fit to the stresses all the same gives, in GPa, C₁₁ = 39.7, C₁₂ = 25.0, C₁₃ = 20.2, C₂₂ = 108, C₂₃ = 35.5, C₃₃ = 52.3, C₄₄ = −75.5, C₅₅ = −4.0, C₆₆ = 7.3 (atoms relaxed under strains of about 1%, x along a and y in the plane of a and b). By those the crystal would be mechanically unstable, but such a fit can't show that it is. These numbers may be far off, and don't count as results.", "That fit includes the lower structure's stress, so its numbers aren't this crystal's."]}, "run_times": {"this_property": ["r²SCAN relaxation in a fixed cell for the elastic constants, 6 runs (10 atoms, 96 k-points): from 11 s (9 steps) to 23 s (8 steps) on 16 vCPUs, summing to 1.7 min."]}}